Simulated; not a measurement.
{"material": "amorphous SiO₂/largely crystalline HfO₂ with an oxide layer of 50% Nb and 50% Tb", "family": "dipole layers between amorphous silica and largely crystalline hafnia", "design": {"dopant": "Nb", "codopant": "Tb", "share": 50}, "added_cations_1e14_per_cm2": {"Nb": 3.63, "Tb": 3.63}, "method": "Learned potentials made this structure. NEP89 quenched the two films, and PET-MAD relaxed them, and then, with every mass set to 25 u, melted the middle of the stack at 5000 K, held it at 3200 K for 4.5 ps, cooled it to 1400 K in 9 ps and then to 100 K, and relaxed it. r²SCAN in our DFT code at 500 eV (PAW, Γ point, dipole correction) then relaxed it for up to 12 steps, towards 0.12 eV/Å. Atoms tagged 0 stayed where the potentials put them, and those tagged 2 moved as one body. The undoped stacks' and crystalline oxides' values were calculated beforehand in our DFT code, with the same PAW files. A threshold shift is the vacuum step of a blank, which is the same stack with a layer of HfO₂, less this stack's. The learned potential is poor for open 4f shells, so it melted Y in place of Tb, and only the DFT relaxation tells the two apart. There Tb is trivalent, with its 4f electrons held in the core, so their levels are left out of the gap.", "check_against_measurements": "This method missed its check: for six elements, differences between mean shifts were 0.32 V off, where 0.25 was allowed and predicting no change gives 0.44. That supports a large change's direction, and not its size. The other quantities are unchecked. No measured shift was compared for Nb. No measured shift was compared for Tb.", "limits": "There is no silicon channel, gate metal or fixed charge, and the layer was put at the interface by hand. The potentials have no explicit long-range electrostatics. PET-MAD's energies favour large dipoles more than r²SCAN's do, so it probably exaggerates differences between layers. The slab's free faces can set its gap. The melt's height is fixed by an assumed volume for each oxide, which the added thickness mostly repeats.", "note": "This is one small glass. Its step scatters from glass to glass by 0.6 to 1.2 V, depending on the layer, so only the mean of many is a prediction. A state's shares are as our DFT code divides it among the atoms, and another division would give other shares.", "caution": "Some of these results are doubtful; see the notes after them.", "zero_of_the_shifts": "The blank only adds HfO₂ to HfO₂, which should shift nothing, yet its vacuum step lies 0.26 ± 0.05 V from that of the stack with no layer, for an unknown cause. So the zero of these shifts is unsure by about that much, and those from the blank were mostly more negative than the measured ones. This layer's mean shift is negative from the blank and positive from the stack with no layer, so the calculation doesn't show which way it moves a threshold.", "threshold_shift_of_all_cells_V": {"mean": -0.138, "standard_error": 0.072, "cells": 128, "mean_from_the_stack_with_no_layer": 0.127}, "r2SCAN": {"vacuum_step_hafnia_less_silica_eV": -1.23, "slab_gap_eV": 3.401, "highest_filled_state_shares": {"O": 0.95, "Si": 0.0, "Hf": 0.04, "Tb": 0.0, "Nb": 0.0}, "lowest_empty_state_shares": {"O": 0.35, "Si": 0.02, "Hf": 0.0, "Tb": 0.01, "Nb": 0.62}, "threshold_shift_V": -0.34, "largest_force_left_eV_per_angstrom": 0.322, "dopants": {"Nb": {"effective_coordination_number": 4.52, "oxygen_bond_angstrom": 1.912, "share_of_its_oxygens_on_Si": 0.35, "share_of_its_oxygens_on_Hf": 0.29}, "Tb": {"effective_coordination_number": 4.82, "oxygen_bond_angstrom": 2.236, "share_of_its_oxygens_on_Si": 0.24, "share_of_its_oxygens_on_Hf": 0.47}}, "Si_O_Si_bridges": 41, "oxygens_on_one_Si": 14, "O_O_bonds": 0}, "structure_from_the_learned_potentials": {"cell_angstrom": [10.5, 10.5, 30.0], "elements": "O Si Si O O Si Si O O Si O O O O O O Si Si O O O O O Si O O O O O Si O O Si Si Si O O O O O Si O Si O O Si O Si O O O O O O Si Si Si O Si O Si O O O O O Si Si Si O O O O O O O Hf O O Hf Hf O Hf O Hf O O Hf O O O Hf O O Hf O Hf O O Hf O O O O Hf O O O Hf Hf O O O Hf O Hf O Hf O O O Hf O Hf O Hf O O O Hf O O Hf O O Hf O Hf O O O Hf O O O O O O Tb O O O O O O O O Nb Tb O O Tb Nb Tb O O Nb Nb", "tags": "011101101001001000001100111100000101100011010011010001100011010011011000122121121211212112122221111211222212211222212111211221121211122122112122111111111111111111111111", "positions_angstrom": [[3.617, 1.126, 7.63], [1.342, 8.008, 11.505], [0.476, 10.184, 13.233], [7.793, 0.852, 10.374], [2.63, 7.328, 5.803], [7.957, 7.548, 12.84], [1.311, 1.562, 10.959], [6.095, 4.151, 6.04], [7.294, 8.953, 12.552], [1.507, 3.139, 6.426], [9.418, 0.23, 6.257], [2.037, 8.538, 10.143], [2.141, 4.634, 6.187], [0.182, 6.115, 6.249], [5.907, 3.27, 10.553], [10.441, 2.784, 6.093], [6.279, 2.517, 6.23], [1.749, 6.162, 6.579], [7.219, 9.412, 7.108], [8.988, 1.961, 8.18], [1.448, 0.666, 12.288], [1.349, 10.034, 14.563], [2.459, 2.173, 5.529], [8.832, 9.543, 7.209], [4.588, 7.816, 14.027], [4.84, 8.417, 11.35], [0.657, 6.656, 10.952], [4.228, 10.216, 13.074], [9.32, 8.074, 6.813], [2.61, 7.685, 8.898], [4.846, 8.746, 6.57], [6.202, 2.205, 7.829], [6.778, 5.261, 7.03], [8.082, 7.637, 15.81], [9.443, 6.507, 7.185], [10.475, 1.196, 10.184], [3.637, 4.51, 11.389], [1.699, 2.822, 8.021], [9.465, 6.393, 8.816], [7.808, 2.2, 5.778], [10.307, 3.952, 12.025], [5.748, 5.981, 10.838], [3.26, 8.761, 6.346], [9.602, 4.663, 10.768], [5.09, 1.649, 5.514], [9.194, 1.832, 6.555], [2.691, 1.582, 10.089], [4.003, 8.653, 12.77], [9.324, 9.931, 8.708], [8.648, 7.0, 11.454], [3.969, 6.852, 9.212], [2.619, 8.9, 7.824], [6.53, 4.688, 8.53], [0.23, 8.898, 12.237], [5.277, 4.517, 11.422], [3.077, 2.262, 8.657], [6.088, 8.315, 7.476], [6.265, 6.781, 6.986], [9.667, 6.242, 10.432], [2.571, 7.912, 12.548], [3.602, 1.123, 5.999], [3.028, 2.747, 13.727], [8.343, 5.433, 6.686], [1.749, 6.509, 8.187], [8.712, 7.534, 14.298], [0.698, 4.853, 13.072], [5.746, 3.326, 8.907], [9.07, 0.884, 9.421], [5.189, 7.356, 10.158], [5.972, 8.356, 9.109], [3.092, 10.142, 5.496], [4.138, 3.494, 8.757], [4.063, 8.139, 19.18], [0.329, 7.864, 22.48], [0.378, 9.615, 24.435], [9.756, 5.854, 19.931], [1.744, 9.613, 22.96], [1.449, 7.767, 18.811], [3.885, 0.52, 19.762], [6.993, 2.606, 22.979], [0.142, 7.736, 20.297], [5.582, 0.861, 22.49], [8.328, 2.427, 19.068], [6.682, 2.618, 20.82], [9.584, 4.357, 24.071], [4.411, 6.01, 20.536], [8.437, 9.611, 24.5], [0.533, 4.201, 20.139], [6.78, 1.05, 18.675], [8.104, 4.356, 22.692], [3.854, 6.318, 17.32], [6.993, 6.107, 22.978], [3.18, 9.611, 24.495], [8.438, 6.111, 24.5], [1.744, 2.612, 22.958], [6.508, 9.567, 20.849], [5.734, 7.717, 20.309], [2.358, 2.082, 16.627], [4.885, 1.968, 15.724], [6.996, 9.608, 22.974], [1.2, 9.595, 20.759], [4.738, 3.545, 18.987], [5.623, 2.607, 24.451], [5.577, 4.356, 22.492], [1.743, 6.113, 22.96], [2.859, 7.864, 22.676], [7.044, 6.209, 20.866], [8.107, 7.858, 22.687], [9.583, 7.859, 24.07], [5.852, 4.485, 20.246], [1.546, 6.122, 20.84], [5.578, 7.852, 22.492], [8.437, 2.606, 24.504], [9.585, 0.86, 24.069], [5.624, 6.105, 24.451], [8.87, 1.933, 14.237], [0.327, 4.362, 22.479], [5.656, 0.839, 20.32], [7.573, 3.025, 15.465], [8.624, 6.487, 16.807], [0.38, 2.612, 24.436], [0.373, 2.057, 17.101], [9.564, 2.757, 20.607], [4.326, 4.36, 24.073], [5.622, 9.609, 24.442], [2.878, 6.323, 19.236], [7.515, 4.276, 18.93], [2.861, 0.861, 22.674], [8.988, 1.209, 17.403], [4.326, 7.86, 24.073], [6.179, 6.554, 18.613], [6.737, 1.633, 13.436], [0.295, 0.979, 20.435], [2.857, 4.365, 22.676], [0.379, 6.111, 24.437], [8.095, 9.959, 18.244], [0.332, 0.866, 22.478], [4.327, 0.859, 24.071], [10.472, 2.36, 15.196], [1.586, 2.582, 20.834], [8.11, 0.859, 22.684], [8.183, 6.204, 18.709], [3.18, 2.612, 24.487], [3.18, 6.114, 24.492], [1.14, 3.116, 11.48], [8.996, 0.387, 19.863], [2.07, 4.578, 18.687], [3.427, 5.536, 13.979], [2.6, 9.794, 18.654], [9.174, 3.101, 12.724], [10.157, 3.444, 18.311], [3.862, 9.266, 16.734], [5.32, 4.649, 15.58], [6.27, 8.965, 18.26], [6.808, 6.416, 13.246], [8.91, 8.198, 19.231], [6.35, 7.302, 15.803], [5.341, 6.104, 14.329], [3.715, 3.748, 17.21], [0.947, 0.694, 18.526], [9.488, 0.243, 13.466], [6.411, 0.152, 11.843], [2.548, 4.296, 12.951], [3.067, 0.781, 14.877], [5.603, 4.292, 13.023], [8.294, 9.103, 16.415], [4.997, 7.905, 17.29], [5.972, 2.926, 14.64]]}, "structure_after_r2SCAN": {"cell_angstrom": [10.5, 10.5, 30.0], "elements": "O Si Si O O Si Si O O Si O O O O O O Si Si O O O O O Si O O O O O Si O O Si Si Si O O O O O Si O Si O O Si O Si O O O O O O Si Si Si O Si O Si O O O O O Si Si Si O O O O O O O Hf O O Hf Hf O Hf O Hf O O Hf O O O Hf O O Hf O Hf O O Hf O O O O Hf O O O Hf Hf O O O Hf O Hf O Hf O O O Hf O Hf O Hf O O O Hf O O Hf O O Hf O Hf O O O Hf O O O O O O Tb O O O O O O O O Nb Tb O O Tb Nb Tb O O Nb Nb", "tags": "011101101001001000001100111100000101100011010011010001100011010011011000122121121211212112122221111211222212211222212111211221121211122122112122111111111111111111111111", "positions_angstrom": [[3.617, 1.126, 7.63], [1.431, 7.964, 11.528], [0.667, 10.172, 13.261], [7.835, 0.907, 10.347], [2.63, 7.328, 5.803], [8.056, 7.6, 12.68], [1.344, 1.583, 10.97], [6.095, 4.151, 6.04], [7.442, 9.042, 12.525], [1.507, 3.139, 6.426], [9.418, 0.23, 6.257], [2.087, 8.537, 10.162], [2.141, 4.634, 6.187], [0.182, 6.115, 6.249], [5.923, 3.23, 10.542], [10.441, 2.784, 6.093], [6.279, 2.517, 6.23], [1.749, 6.162, 6.579], [7.219, 9.412, 7.108], [8.988, 1.961, 8.18], [1.558, 0.64, 12.244], [1.613, 10.044, 14.543], [2.459, 2.173, 5.529], [8.832, 9.543, 7.209], [4.655, 7.857, 14.126], [4.943, 8.279, 11.397], [0.707, 6.647, 10.94], [4.357, 10.167, 12.961], [9.32, 8.074, 6.813], [2.61, 7.685, 8.898], [4.846, 8.746, 6.57], [6.202, 2.205, 7.829], [6.778, 5.261, 7.03], [8.493, 7.726, 15.518], [9.443, 6.507, 7.185], [10.516, 1.202, 10.179], [3.739, 4.596, 11.435], [1.699, 2.822, 8.021], [9.465, 6.393, 8.816], [7.808, 2.2, 5.778], [10.373, 3.964, 12.134], [5.849, 5.933, 10.726], [3.26, 8.761, 6.346], [9.634, 4.68, 10.877], [5.09, 1.649, 5.514], [9.194, 1.832, 6.555], [2.717, 1.598, 10.087], [4.106, 8.584, 12.78], [9.324, 9.931, 8.708], [8.663, 7.091, 11.267], [3.969, 6.852, 9.212], [2.619, 8.9, 7.824], [6.53, 4.688, 8.53], [0.376, 8.874, 12.299], [5.373, 4.526, 11.397], [3.077, 2.262, 8.657], [6.088, 8.315, 7.476], [6.265, 6.781, 6.986], [9.722, 6.225, 10.414], [2.69, 7.804, 12.54], [3.602, 1.123, 5.999], [3.15, 2.701, 13.55], [8.343, 5.433, 6.686], [1.749, 6.509, 8.187], [8.998, 7.467, 13.997], [0.828, 4.902, 13.095], [5.746, 3.326, 8.907], [9.118, 0.893, 9.417], [5.224, 7.314, 10.133], [5.972, 8.356, 9.109], [3.092, 10.142, 5.496], [4.138, 3.494, 8.757], [4.495, 8.46, 18.728], [0.786, 8.092, 22.067], [0.834, 9.843, 24.022], [10.184, 6.122, 19.579], [2.2, 9.842, 22.547], [1.878, 8.043, 18.365], [4.345, 0.735, 19.41], [7.449, 2.835, 22.565], [0.613, 8.003, 19.877], [6.038, 1.09, 22.077], [8.715, 2.765, 18.667], [7.19, 2.843, 20.432], [10.041, 4.586, 23.657], [4.81, 6.214, 20.002], [8.893, 9.839, 24.087], [0.972, 4.475, 19.746], [7.23, 1.411, 18.194], [8.56, 4.585, 22.279], [4.382, 6.604, 16.878], [7.449, 6.336, 22.565], [3.636, 9.84, 24.081], [8.895, 6.339, 24.087], [2.2, 2.841, 22.544], [6.925, 9.782, 20.343], [6.036, 7.938, 19.966], [2.844, 2.078, 16.579], [5.162, 2.234, 15.485], [7.452, 9.837, 22.561], [1.608, 9.851, 20.367], [5.142, 3.608, 18.741], [6.079, 2.835, 24.038], [6.033, 4.584, 22.079], [2.199, 6.342, 22.547], [3.315, 8.092, 22.263], [7.4, 6.429, 20.452], [8.563, 8.087, 22.274], [10.039, 8.088, 23.657], [6.234, 4.654, 19.923], [2.024, 6.374, 20.397], [6.035, 8.081, 22.078], [8.894, 2.835, 24.09], [10.041, 1.088, 23.656], [6.08, 6.333, 24.038], [9.287, 1.889, 14.513], [0.783, 4.59, 22.066], [6.129, 1.096, 19.855], [7.952, 3.173, 15.46], [9.044, 6.584, 16.516], [0.836, 2.841, 24.023], [0.868, 2.277, 16.8], [9.964, 3.064, 20.226], [4.782, 4.589, 23.659], [6.078, 9.837, 24.028], [3.292, 6.606, 18.684], [7.818, 4.596, 18.568], [3.317, 1.089, 22.261], [9.443, 1.381, 16.721], [4.782, 8.088, 23.659], [6.719, 7.24, 18.193], [7.036, 1.591, 13.476], [0.626, 1.252, 20.063], [3.313, 4.594, 22.263], [0.835, 6.339, 24.024], [8.544, 10.224, 17.764], [0.788, 1.095, 22.065], [4.783, 1.088, 23.658], [11.093, 2.493, 14.873], [1.988, 2.811, 20.393], [8.566, 1.087, 22.27], [8.583, 6.506, 18.415], [3.636, 2.84, 24.074], [3.636, 6.342, 24.078], [1.177, 3.124, 11.515], [9.317, 0.78, 19.394], [2.478, 4.826, 18.226], [3.677, 5.391, 14.146], [2.99, 10.138, 18.228], [9.298, 3.112, 12.914], [10.544, 3.675, 17.932], [4.139, 9.649, 16.313], [5.902, 4.817, 15.561], [6.641, 9.587, 17.438], [6.852, 6.529, 13.084], [9.378, 8.515, 18.85], [6.779, 7.547, 15.509], [5.534, 6.162, 14.338], [4.164, 3.86, 16.912], [1.168, 0.833, 18.175], [9.702, 0.234, 13.574], [6.504, 0.227, 11.85], [2.665, 4.317, 12.992], [3.39, 0.768, 14.731], [5.824, 4.306, 12.959], [8.873, 9.184, 16.059], [5.408, 8.34, 16.82], [6.436, 3.044, 14.488]]}, "notes_on_the_results": {"known_limit": "Where our DFT code holds a lanthanide's 4f shell in the core, it uses pslibrary's PAW files with an added f projector. That projector was set by agreement with VASP, so a repeat in VASP isn't wholly independent. "}, "run_times": ["melt and quench of 2 cells with the learned potential PET-MAD, 64 runs (168 atoms): 2,110 to 5,756 s each on 4 vCPUs (AMD EPYC, Intel Xeon).", "r²SCAN relaxation in our DFT code, 128 runs (168 atoms): 141 to 1,227 s each on 16 vCPUs (AMD EPYC, Intel Xeon).", "HSE06 single point in our DFT code, 4 runs (168 atoms): 643 to 1,823 s each on 16 vCPUs (AMD EPYC, Intel Xeon)."]}